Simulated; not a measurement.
{"film": "amorphous In–Hf oxide (In:Hf = 5:1)", "defect": "one H in an oxygen vacancy", "series": "Single H atoms in oxygen vacancies in amorphous In–Hf oxide (In:Hf = 5:1), from site to site", "method": "Plane-wave PAW DFT in our DFT code, at the one k-point (¼, ¼, ¼) and at the film's own fixed lattice. r²SCAN found the structures, with the middle of a smooth cutoff at 330 eV in the searches and then at 540 eV. HSE06, DD-PBE0 and HISS are single points at those structures, at 510 eV. DD-PBE0 has 1/ε∞ = 0.243 of exact exchange, by the film's calculated ε∞, and HISS is a double range-separated hybrid. An even number of electrons was relaxed without spin, and then tested for a lower magnetic state in r²SCAN, but in the hybrids only at saddles with a narrow gap. \"HSE06, relaxed\" is no single point, but has each structure converged again in HSE06. At each charge DFT relaxed starting structures about the site, and for a full shell that stayed there a learned potential proposed more. The lowest form at the site was taken, which needn't be the lowest in the cell. Where hops were searched, it then settled, step by step, into any lower minimum that it reaches with its electrons kept, either over less than 0.2 eV or, if that minimum is no hop away, by a way no higher than its lowest hop. Values are for the settled form unless they say otherwise. Only forms with the H on metal were searched, and a hydroxyl beside trapped electrons may lie lower, as one did by 1.1 eV in r²SCAN in a cell of amorphous SnO₂. Further electrons count as the defect's if a metal within 4.2 Å of the H has a good share of them, so their trap may be a new bond beside it. Some starts at −1 moved metals, an O or the H by 1 to 3 Å to make room for one, and how fast such a form arises is unknown. The learned potential followed up only the first round of those starts, and only where that gave a new or lower form. A formation energy has the Fermi level at the conduction edge, counts O from ½O₂ and H from ½H₂ at rest, and has Kumagai and Oba's correction for a charge's images. A level (q/q′) is the Fermi level at which those charges tie. Levels are counted from the same method's conduction edge in the perfect cell, with its atoms at rest, so a negative one is in the gap and a positive one in the band. That edge is at Γ, from a 2×2×2 mesh. Electrons that spread over more than a quarter of the atoms are the band's, and give no value. Atoms' shares and charges, lengths and harmonic wavenumbers are r²SCAN's. A free energy adds the ideal gas and three modes for each atom that comes or goes, and no other change in the film's vibrations or edges. To see whether the glass itself had relaxed, each full shell's form was undone, with any missing O put back in the best of up to 25 holes. A form one hop away wasn't, and may include such a gain. It's the end of one of the lowest few hops, and others may end lower. A metal counts as bonded to O and to H within 2.65 and 2.45 Å for In and 2.75 and 2.45 Å for Hf. A bond to O is broken or made if it passes that by 0.15 Å on both sides. Coordinates are in Å from the O, the vacant site, the H or the middle of two H.", "film's_making": "The film is modelled by 6 cubic and periodic cells of 155 atoms, with no surface and no hydrogen of their own. They're fully oxidised (In at +3, Hf at +4), so no cation dopes them, and they have no carriers. A learned potential cooled each from a melt, at 30 K/ps from 1,900 to 700 K, at no pressure. Its cations began mixed at random, and cells so small can't show whether they would separate. 5 more of this film's cells were dropped for beginning to crystallise. r²SCAN relaxed the cells to zero pressure, though a cube keeps a shear stress, mostly of 1 to 2 GPa, and aged them: it put a vacancy (neutral, and +2) or a proton at each O, or a hydride beside each metal atom, relaxed, undid that and relaxed again, and kept forms that were over 0.04 eV lower with no O–O or metal–metal bond. A wider search can still find lower ones. A sputtered or ALD film isn't made so, and its structure may differ.", "known_errors": "A random sample of defects was repeated, across some tens of amorphous oxides of In or Sn with various other cations. At the same structures, 34 r²SCAN levels differed in VASP by 0.03 eV, and 70 formation energies by 0.05 (root mean squares; 2 and 4% of the gap). From each method's conduction edge, 136 levels lay on average 0.53 eV higher in r²SCAN than in the RPA with G₀W₀'s edge, and 0.38 higher in HSE06 (20 and 14% of G₀W₀'s gap). DD-PBE0's and HISS's differed from the RPA's by 2 and 4% of it (root mean squares), though their gaps are 19 and 23% wider. None of those was a one-electron level, or that of a hydroxyl's own search. The following tests are of the same methods in amorphous In–Ga–Zn oxides, and not in this film. At 34 sites r²SCAN's search was repeated with twice the effort and another seed. Of their 60 forms, 49 kept their energy within 0.05 eV. Seven came out lower, by up to 0.4 eV (about 30% of r²SCAN's gap), and four higher, by up to 0.75. Forms in five compositions were relaxed again in cells eight times as large, in r²SCAN at the lower cutoff and with no new search. Some bare vacancies then gave their electrons to the band, and fell by 0.4 to 1.5 eV (30% of r²SCAN's gap or more), so the small cell can hold forms that a film wouldn't. They were all three neutral ones whose filled level lay within 0.3 eV of the conduction edge, three of 13 from there to 0.7, and seven of nine at +1 within 0.6, but none of 13 deeper forms. With electrons kept at the defect, 39 levels moved by 0.05 eV (root mean square; 4% of that gap), and 81 formation energies by 0.06, but 20 others, in which more than five atoms move over 0.5 Å, by 0.18 (15%). Those tests were made before starts that rearrange the film were added at −1. With about twice the starts, that form's energy then stayed within 0.05 eV at 11 of 16 sites, fell at two, by up to 0.7 eV (about half of r²SCAN's gap), and rose at three, by up to 0.5. In cells eight times as large, 20 forms with two electrons trapped beside one H were relaxed again too. Five of the nine whose filled level lay over r²SCAN's conduction edge or within 0.3 eV of it gave them to the band, but none of 11 deeper ones. With their electrons kept, their levels moved by 0.05 eV (root mean square; 3% of r²SCAN's gap).", "lab_check": "Nothing that this method gives for defects in this film has been checked against measurements. Against six measured amorphous oxides with Sn or Mg, HSE06's gaps were on average 31% too narrow, and HISS's and DD-PBE0's 12 and 15% off (root mean squares). What follows is of the same method in oxides of In, Ga and Zn alone. We found no measured thermodynamic level or formation energy of this defect in an amorphous film, so those and their trends with composition are unchecked. In crystalline ZnO, r²SCAN makes H on an O site a shallow donor, as is observed. Five of hydrogen's harmonic wavenumbers in crystalline ZnO and In₂O₃ were 5.3% from measured ones in r²SCAN (root mean square, with the stretches' anharmonicity taken out), which just misses our bar of 5%. This defect's two were 8% low and 5% high. HSE06's gap of amorphous InGaZnO₄ is 21% under measured ones, and DD-PBE0's and HISS's are 8 to 9% over.", "cell": {"atoms": "In50 Hf10 O95", "side_Å": 12.53, "film's_density_g/cm³": 7.47}, "site": "cell 6, site 150 (In4), an O that was chosen at random, apart from its cell's others", "that_O_in_the_perfect_film": {"its_metals_(and_how_many_O_each_has)": "In at 2.08 Å (6 O), In at 2.17 Å (6 O), In at 2.23 Å (6 O), In at 2.30 Å (6 O)", "Bader_charge_e": -1.27, "electron's_potential_energy_over_the_mean_at_O_eV": 0.17, "atoms_within_3.5_Å_xyz": "O 0.00 0.00 0.00; In -0.95 -1.75 0.60; In -0.18 1.83 1.16; In 0.35 0.94 -2.00; In 2.13 -0.81 0.33; O 1.65 -0.80 -1.79; O 2.00 1.38 0.96; O -0.62 2.53 -0.95; O -0.85 -0.85 2.54; O 1.03 -2.63 0.97; O -2.83 -0.81 -0.74; O -2.28 2.10 1.00; O -0.91 -0.61 -3.20"}, "cell's_gap_eV": {"r²SCAN": 1.57, "HSE06": 2.51, "DD-PBE0": 3.14, "HISS": 3.43, "HSE06, relaxed": 2.55}, "calculated_static_permittivity_in_the_correction": 18.2, "charges": [{"charge": "+1", "starting_structures": "28", "hydrogen_is": "H on metal", "hydrogen": [{"nearest_O_Å": 2.515, "its_metals": "In at 1.86 Å (5 O), In at 2.33 Å (5 O), In at 2.42 Å (5 O)", "Bader_charge_e": -0.48}], "from_the_chosen_site_Å": 0.29, "film's_change": {"furthest_move": "O by 0.21 Å"}, "atoms_within_3.5_Å_xyz": "H 0.00 0.00 0.00; In -0.67 -1.63 0.59; In 0.08 1.97 1.24; In 0.66 1.05 -2.08; O 1.82 -0.68 -1.60; O -0.28 2.50 -0.87; O -0.58 -0.71 2.51; O 2.15 1.29 0.95; In 2.54 -0.83 0.41; O -2.57 -0.73 -0.70; O 1.31 -2.52 0.97; O -2.01 2.15 1.02; O -0.62 -0.49 -3.12; O -0.89 -3.11 -1.01; In 0.38 -2.28 -2.59", "H's_wavenumbers_cm⁻¹": [1372, 725, 669], "formation_energy_eV": {"r²SCAN": 2.84, "HSE06": 2.77, "DD-PBE0": 3.06, "HISS": 3.39, "HSE06, relaxed": 2.79}, "of_which_the_images'_correction_in_r²SCAN_eV": 0.08, "to_add_for_a_free_energy_eV": {"for its O, against 0.2 bar of O₂": {"100 °C": -0.39}, "for its H, against 0.05 bar of H₂": {"100 °C": 0.29, "250 °C": 0.4}, "note": "Those two gases can't be in equilibrium together. In H₂, water sets a far lower potential for O, which wasn't calculated."}}, {"charge": "0", "starting_structures": "3, of which 3 gave electrons to the conduction band", "no_form": "r²SCAN found none here, and the hybrids weren't tried."}, {"charge": "−1", "starting_structures": "68, of which 49 gave electrons to the conduction band, 1 went to another place or bonding and 4 trapped their charge elsewhere in the film", "hydrogen_is": "H on metal", "hydrogen": [{"nearest_O_Å": 2.387, "its_metals": "In at 1.82 Å (4 O), In at 2.38 Å (5 O)", "Bader_charge_e": -0.45}], "trapped_electrons": {"of_the_highest_filled_level": "In with 4 O has 21% (and gains 0.68 e), In with 5 O has 11% (and gains 0.28 e)", "closest_of_those_metals": "In–In at 2.93 Å, against 3.48 in the perfect film"}, "from_the_chosen_site_Å": 0.86, "film's_change": {"furthest_move": "O by 1.20 Å", "move_over_0.5_Å": "4 O", "bonds_broken": "1 In–O", "bonds_made": "4 In–O and 1 Hf–O"}, "atoms_within_3.5_Å_xyz": "H 0.00 0.00 0.00; In -0.44 -1.39 1.09; In 0.95 1.38 -1.68; O 2.10 -0.35 -1.09; O 0.64 0.01 2.46; O -2.56 -0.46 -0.31; O 0.12 2.77 -0.36; O -0.30 -0.20 -2.77; In 2.54 -0.52 1.08; In 0.47 2.20 1.75; In 0.69 -1.94 -2.10; O -0.60 -2.85 -0.63; O -1.58 2.34 1.45; O 1.51 -2.37 1.51; In -2.40 0.35 -2.21; O 2.54 1.71 1.34; In -3.01 0.75 1.37", "H's_wavenumbers_cm⁻¹": [1386, 762, 709], "trapped_electrons'_Kohn–Sham_level_eV": {"r²SCAN": 0.14, "HSE06": -0.24, "DD-PBE0": -0.84, "HISS": -0.6, "HSE06, relaxed": -0.45}, "formation_energy_eV": {"r²SCAN": 4.97, "HSE06": 4.53, "DD-PBE0": 4.25, "HISS": 4.58, "HSE06, relaxed": 4.46}, "of_which_the_images'_correction_in_r²SCAN_eV": 0.06, "to_add_for_a_free_energy_eV": {"for its O, against 0.2 bar of O₂": {"100 °C": -0.39}, "for its H, against 0.05 bar of H₂": {"100 °C": 0.29}, "note": "Those two gases can't be in equilibrium together. In H₂, water sets a far lower potential for O, which wasn't calculated."}}], "level_(+1/−1)_from_the_conduction_edge_eV": {"r²SCAN": 1.07, "HSE06": 0.88, "DD-PBE0": 0.6, "HISS": 0.59, "HSE06, relaxed": 0.84}, "stable_charge_at_the_conduction_edge,_before_any_hop": {"r²SCAN": "+1", "HSE06": "+1", "DD-PBE0": "+1", "HISS": "+1", "HSE06, relaxed": "+1"}, "those_methods_agree_on_it": true, "formation_energy_of_this_site's_vacancy_with_no_H,_before_any_settling_elsewhere,_by_charge_eV": {"+2": {"r²SCAN": 2.01, "HSE06": 2.05, "DD-PBE0": 2.64, "HISS": 3.07, "HSE06, relaxed": 2.14}}, "notes": ["At charge −1, in r²SCAN and HSE06, the highest filled level lies over the conduction edge or within 0.3 eV of it, so in a larger cell the band may take its electrons."], "note_on_the_runs": "A run of rough relaxations has up to four, with the time of all and the steps of the longest.", "run_times": ["rough r²SCAN relaxations of a search, in our DFT code, 38 runs (155 atoms): 72 to 1,847 s each on 4 vCPUs (AMD EPYC, Intel Xeon).", "relaxations with a learned potential, and not DFT, 2 runs (155 atoms): 7 s each on one shared H100.", "r²SCAN relaxation and single point, in our DFT code, 4 runs (155 atoms): 291 to 463 s each on 8 vCPUs (AMD EPYC, Intel Xeon).", "single points in HSE06, DD-PBE0, HISS, with the search for lower states, in our DFT code, 3 runs (155 atoms): 48 to 107 s each on one H100.", "HSE06 relaxation and single point, in our DFT code, 3 runs (155 atoms): 24 to 51 s each on one H100.", "r²SCAN force constants by finite differences, in our DFT code, 3 runs (155 atoms): 177 to 440 s each on 8 vCPUs (AMD EPYC, Intel Xeon).", "the molecule O₂ in each method, in our DFT code (2 atoms): 53 s on one H200.", "the molecule H₂ in each method, in our DFT code (2 atoms): 69 s on one H200.", "single points in r²SCAN, HSE06, DD-PBE0, HISS, with the search for lower states, in our DFT code (155 atoms): 130 s on one H100.", "single points in HSE06, with the search for lower states, in our DFT code (155 atoms): 38 s on one H100."]}